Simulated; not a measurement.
{"formula": "Na2MgZr2Te6", "space_group": "C2/m", "property": "Bader charges", "method": {"name": "r²SCAN+rVV10, with Bader's analysis of the density", "program": "our DFT code", "known_error": "In our tests on over 100 crystals, our DFT code's and VASP's mean charges of an element differed by 0.01 e in the median, and by about 0.3 e at most, in perchlorates, where our DFT code's match a calculation with all the electrons."}, "notes": ["A Bader charge is not an oxidation state: in a salt it's usually smaller, and in an alloy it also counts how the atoms share the space.", "Our own script averages the atoms' charges, and gives any maximum of the density on a bond between two like atoms of a non-metal or metalloid to those atoms.", "The values leave out spin–orbit coupling.", "The remaining notes are on the crystal's structure and ground state.", "Without spin–orbit coupling, a narrow gap in r²SCAN+rVV10 of a compound of Sb, Te, Hg or Tl can be too wide as well as too narrow.", "With spin–orbit coupling a gap in r²SCAN+rVV10 is usually too narrow, so it needn't be nearer the real one than the gap without."], "values": {"mean_charges_e": {"Na": 0.85, "Mg": 1.65, "Zr": 1.86, "Te": -1.18}, "mean_basin_volumes_Å3": {"Na": 9.9, "Mg": 6.7, "Zr": 15.1, "Te": 46.3}}, "structure": {"cell": {"a": 7.183, "b": 12.514, "c": 7.844, "beta": 107.91}, "sites": [["Na", "4g", 0, 0.1647, 0], ["Mg", "2c", 0, 0, 0.5], ["Zr", "4h", 0, 0.3321, 0.5], ["Te", "4i", 0.2662, 0, 0.2752], ["Te", "8j", 0.2455, 0.1679, 0.7258]], "relaxed_in": "r²SCAN+rVV10", "starting_structure": "a calculated one from the Alexandria database"}, "ground_state": {"method": "r²SCAN+rVV10", "program": "our DFT code", "energy_above_hull_meV_per_atom": 22, "magnetic_order": "none"}, "run_times": {"this_property": ["Our DFT code, r²SCAN+rVV10 single point with Bader charges (11 atoms, 120 k-points): 9 s on 16 vCPUs (AMD EPYC)."]}}